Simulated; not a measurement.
{"material": "amorphous Co₇₃Nb₁₆Fe₆Si₅", "nominal_atomic_percent": {"Co": 73.0, "Fe": 6.0, "Nb": 16.0, "Si": 5.0}, "how_its_cells_were_made": "The learned potential PET-OMat-S 1.0 cooled 4 melts of about 100 atoms (starting temperature 1800 to 2300 K) at 20 to 25 K/ps, with its pressure corrected to DFT's, to 45% of their starting temperature, and then to 300 K in a few ps. VASP, in r²SCAN at one k-point, with collinear spin from a ferromagnetic start, then relaxed each glass's atoms and volume at 0 K. So fast a quench leaves more disorder than a real glass has, and the composition may really crystallise or unmix.", "cell": "Number 2 of 4. One cell's values scatter about the glass's.", "atoms_in_the_cell": {"Co": 74, "Fe": 6, "Nb": 16, "Si": 5}, "structure": {"method": "A learned potential's quench, relaxed in r²SCAN by VASP.", "cubic_cell_side_angstrom": 10.672, "positions_angstrom": {"Co": [[6.23, 4.83, 0.13], [0.93, 1.1, 9.96], [2.47, 4.81, 8.02], [4.63, 3.68, 7.32], [1.82, 0.67, 6.38], [8.41, 3.71, 0.93], [2.09, 1.08, 4.14], [8.34, 10.57, 1.55], [1.82, 3.27, 9.62], [6.72, 5.51, 4.16], [5.13, 10.34, 0.48], [3.74, 2.83, 3.2], [2.46, 10.5, 8.56], [1.7, 1.25, 1.72], [3.99, 10.21, 4.45], [4.32, 3.56, 9.68], [1.77, 7.26, 3.43], [3.8, 6.75, 7.81], [0.53, 9.32, 9.68], [1.0, 6.82, 7.8], [10.3, 0.78, 7.8], [5.19, 7.69, 10.43], [0.78, 5.16, 4.34], [2.26, 6.35, 5.84], [8.95, 5.08, 5.29], [4.32, 0.01, 6.89], [10.64, 4.75, 8.96], [9.93, 5.73, 0.68], [2.56, 3.31, 1.08], [8.42, 4.84, 9.65], [7.87, 6.0, 1.81], [3.22, 1.42, 10.43], [0.78, 2.74, 7.61], [7.61, 3.08, 4.84], [6.95, 7.99, 8.15], [8.27, 1.85, 3.06], [6.29, 2.03, 6.61], [6.18, 10.51, 5.16], [6.59, 10.25, 7.45], [3.03, 2.08, 7.92], [1.45, 5.33, 1.98], [0.91, 9.15, 7.31], [6.8, 8.47, 1.61], [4.94, 2.27, 1.07], [6.81, 4.55, 6.56], [5.81, 1.67, 3.8], [4.34, 8.63, 2.24], [1.29, 3.13, 3.12], [10.55, 8.86, 3.29], [10.54, 0.62, 3.31], [10.24, 7.15, 9.57], [8.92, 6.24, 7.69], [3.84, 5.78, 9.97], [9.63, 2.6, 9.65], [7.92, 8.86, 5.96], [0.23, 10.17, 1.24], [5.19, 3.75, 5.0], [4.07, 1.76, 5.5], [2.14, 9.6, 2.76], [7.93, 1.16, 8.53], [8.36, 7.33, 3.77], [3.89, 0.59, 2.34], [9.43, 0.17, 10.11], [3.54, 7.97, 4.64], [0.3, 3.65, 0.67], [3.17, 6.96, 1.23], [6.67, 3.29, 8.84], [1.0, 7.75, 1.07], [7.69, 7.0, 10.17], [9.95, 1.74, 1.33], [4.65, 9.14, 8.75], [4.2, 4.7, 1.37], [1.56, 5.7, 10.34], [5.39, 8.36, 6.47]], "Fe": [[4.87, 6.01, 5.86], [8.29, 0.77, 6.14], [3.06, 8.68, 6.83], [0.26, 4.9, 6.6], [2.4, 7.79, 9.41], [10.32, 10.33, 5.6]], "Nb": [[7.08, 9.66, 9.99], [8.35, 9.88, 3.83], [6.02, 5.82, 8.45], [10.38, 2.42, 5.17], [2.45, 3.6, 5.64], [9.2, 8.31, 1.05], [5.21, 1.13, 8.98], [3.66, 5.49, 3.6], [2.79, 9.72, 0.36], [8.8, 3.33, 7.33], [10.28, 7.41, 5.54], [9.46, 4.14, 3.02], [5.95, 8.01, 4.08], [9.18, 9.1, 8.05], [6.3, 3.86, 2.54], [7.28, 1.73, 0.38]], "Si": [[5.6, 6.49, 1.84], [1.59, 9.24, 4.97], [10.3, 6.62, 2.84], [7.39, 6.72, 6.01], [6.13, 10.47, 2.52]]}}, "density": {"method": "The volume that VASP's r²SCAN gave after the learned potential's quench.", "known_error": "Against 31 measured amorphous metals it was 3% high on average, and its root-mean-square error in a change was 9%.", "g_per_cm3": 8.64}}